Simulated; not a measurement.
{"formula": "Na5SnAs3", "space_group": "P2_1/c", "property": "orbital make-up of the electronic states", "method": {"name": "r²SCAN, with Löwdin's projections of the states", "program": "our DFT code", "known_error": "In our tests on 61 crystals, our DFT code and VASP agreed within 0.05 eV on a centre and 1 point on a share nine times in ten, but another choice of orbitals often changes a share by 10 to 60% of itself, and typically moves a centre by 0.1 eV, or by 0.3 for an early metal's d and 0.7 for a metal's p."}, "notes": ["Our DFT code projects the states on free atoms' orbitals, made orthogonal by Löwdin's method, and our own script averages over energy, so counts and shares are approximate.", "A shell's centre is the mean energy of the middle 80% of its filled states, over all its element's atoms, and its marks are the means around their 10% and 90% points. Its count includes its share of the bonds, so a formally empty shell has one too.", "Energies are from the valence-band top, and states are counted down to −17 eV. A shell may have gaps between its marks, so its centre is a mean and needn't be a level. Weight in a distant band can pull a mark far out, and the centre too.", "The shares of the highest filled and the lowest empty state are means over any states that are degenerate with them. Those within 0.3 eV can differ, since a flatter band nearby can outweigh that state.", "The rest of the states lies in shells that aren't named, such as most elements' outer s, or in no orbital, as between the atoms. At the lowest empty state it is so large that the named shells are a poor description. Most metals' empty p shells aren't projected on, so their neighbours' counts and shares take in part of that weight.", "These states are calculated without spin–orbit coupling, which would split Sn 5p."], "values": {"filled_shells": {"Sn 5s": {"electrons_per_atom": 1.3, "centre_eV": -7.67, "lower_mark_eV": -11.5, "upper_mark_eV": -5.7}, "Sn 5p": {"electrons_per_atom": 2.4, "centre_eV": null, "lower_mark_eV": null, "upper_mark_eV": -1.7}, "As 4s": {"electrons_per_atom": 1.7, "centre_eV": -9.66, "lower_mark_eV": -11.0, "upper_mark_eV": -5.8}, "As 4p": {"electrons_per_atom": 4.3, "centre_eV": -1.42, "lower_mark_eV": -3.8, "upper_mark_eV": -0.3}}, "shares_within_0.3_eV_of_the_valence_band_top_percent": {"As 4p": 96, "the rest": 4}, "shares_within_0.3_eV_of_the_conduction_band_bottom_percent": {"As 4p": 38, "Sn 5s": 24, "Sn 5p": 6, "As 4s": 4, "the rest": 28}, "shares_of_the_highest_filled_state_percent": {"As 4p": 98, "the rest": 2}, "shares_of_the_lowest_empty_state_percent": {"As 4s": 31, "As 4p": 16, "Sn 5s": 6, "Sn 5p": 1, "the rest": 47}}, "structure": {"cell": {"a": 8.521, "b": 7.607, "c": 16.002, "beta": 121.66}, "sites": [["Na", "4e", 0.0059, 0.1604, 0.0821], ["Na", "4e", 0.0917, 0.0043, 0.7595], ["Na", "4e", 0.2544, 0.5225, 0.0872], ["Na", "4e", 0.3147, 0.6415, 0.7432], ["Na", "4e", 0.4104, 0.0393, 0.0886], ["Sn", "4e", 0.3379, 0.1471, 0.4098], ["As", "4e", 0.0587, 0.2317, 0.9171], ["As", "4e", 0.3326, 0.7064, 0.9288], ["As", "4e", 0.3616, 0.2466, 0.2612]], "relaxed_in": "r²SCAN", "starting_structure": "a measured one from the Crystallography Open Database"}, "ground_state": {"method": "r²SCAN", "program": "our DFT code", "energy_above_hull_meV_per_atom": 0, "magnetic_order": "none"}, "notes_on_the_results": {"notes": ["Part of Sn 5p lies far down, among the s bands, which pull its lower mark down to −10.0 eV, and can pull its centre too, which comes out at −4.08 eV, so neither is given as a value.", "The remaining notes are on the crystal's structure and ground state.", "At its size, the gap in r²SCAN is typically 20 to 40% too narrow, by our tests, and can be under half the real one."]}, "run_times": {"this_property": ["Our DFT code, r²SCAN single point with density of states (36 atoms, 48 k-points, 224-point k-mesh for the density of states): 2.5 min on 16 vCPUs (AMD EPYC)."]}}